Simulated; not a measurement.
{"formula": "Al2GeO4", "space_group": "Ama2", "property": "electric field gradients and quadrupole couplings", "method": {"name": "r²SCAN", "program": "dft", "known_error": "In our tests on 74 crystals, 83 quadrupole couplings of various elements lay typically 10% from the measured ones, and within 25% four times in five, though small ones can be far off."}, "notes": ["The gradients are for atoms at rest. Vzz is the tensor's principal value of largest size. A coupling is the size of eQVzz/h, for the isotope's tabulated quadrupole moment Q (Stone, IAEA, INDC(NDS)-0833, 2021). A site's number counts its element's sites in the structure's order.", "The remaining notes are on the crystal's structure and ground state.", "The gap in r²SCAN is typically 20 to 30% too narrow, by our tests."], "values": {"sites": {"Al": {"Vzz_1e21_V_per_m2": -2.35, "asymmetry": 0.46, "Vzz_axis": "towards a neighbouring O", "isotope": "27Al", "quadrupole_coupling_size_MHz": 8.33, "highest_NQR_line_MHz": 2.4}, "Ge": {"Vzz_1e21_V_per_m2": -17.7, "asymmetry": 0.2, "isotope": "73Ge", "quadrupole_coupling_size_MHz": 84.0, "highest_NQR_line_MHz": 14.0}, "O1": {"Vzz_1e21_V_per_m2": 3.61, "asymmetry": 0.57, "isotope": "17O", "quadrupole_coupling_size_MHz": 2.24, "highest_NQR_line_MHz": 0.636}, "O2": {"Vzz_1e21_V_per_m2": -6.55, "asymmetry": 0.6, "isotope": "17O", "quadrupole_coupling_size_MHz": 4.06, "highest_NQR_line_MHz": 1.15}, "O3": {"Vzz_1e21_V_per_m2": -6.52, "asymmetry": 0.49, "isotope": "17O", "quadrupole_coupling_size_MHz": 4.04, "highest_NQR_line_MHz": 1.16}}}, "structure": {"cell": {"a": 8.102, "b": 9.571, "c": 4.963}, "sites": [["Al", "8c", 0.0522, 0.1677, 0], ["Ge", "4b", 0.25, 0.0825, 0.4914], ["O", "4a", 0, 0, 0.0708], ["O", "4b", 0.25, 0.1882, 0.1622], ["O", "8c", 0.0763, 0.2042, 0.6511]], "relaxed_in": "r²SCAN", "starting_structure": "a guess, made by putting other elements into another crystal's structure, and relaxing or resizing it with learned potentials"}, "ground_state": {"method": "r²SCAN", "program": "dft", "energy_above_hull_meV_per_atom": 139, "magnetic_order": "none"}, "notes_on_the_results": {"notes": ["By Löwdin's projections, Al's p orbital along the axis of Vzz holds 0.40 electrons, and the two across it 0.39 each on average. These counts move charge from anions to cations, so they compare only between sites with like neighbours, and to about 0.03 electron. In our tests an imbalance of under 0.2 electron followed the gradient poorly."]}, "run_times": {"this_property": ["r²SCAN single point with electric field gradients (14 atoms, 240 k-points): 14 s on 4 vCPUs (AMD EPYC).", "r²SCAN single point (14 atoms, 240 k-points): 18 s on 4 vCPUs (AMD EPYC).", "Together these used 2.1 vCPU-minutes."]}}